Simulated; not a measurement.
{"step": "Rh(CH2CHCH2)(CO)2* → Rh(CO)2* + CH2CHCH2*", "covered_by": "Al*, 16 in the cell, or 15.8 a nm²", "face": "RhAl(110)", "about": "Part of a network of reactions for the thermal atomic layer deposition of RhAl on itself. The slab was cut from the crystal at rev-vdW-DF2's lattice (a = 2.990 Å), and is 6.4 Å thick, with its lowest 50% of atoms held and Al and Rh outermost. In rev-vdW-DF2 it had the lowest surface energy of 8 endings of 5 low-index faces that aren't polar, each in its smallest cell, at chemical potentials midway between those of the film's equilibria with its two neighbouring solids. In rev-vdW-DF2's tests of this slab with Cl, CO and an adatom, a finer k-mesh than the energies' moved an energy of adsorption by up to 0.04 eV (2.3%), a wider cell (where the site was the same) by 0.009 eV (0.5%), and more held layers by 0.06 eV (3.7%), where the percentages are of those energies' mean size.", "method": "Plane-wave PAW DFT in our DFT code. rev-vdW-DF2 made the structures and vibrations, from starts that learned potentials proposed, and r²SCAN+rVV10, optB88-vdW and RPBE are single points on those structures. optB88-vdW is close kin to rev-vdW-DF2, so their agreement shows little. RPBE has no dispersion, so it binds large fragments too weakly, to the slab and to each other. A star marks what is adsorbed. Energies are electronic, with no zero-point energy unless they say so. PET-MAD ran with D3 dispersion. The slab is Al32Rh32, with its lowest 32 atoms held, in a cell of 1.01 nm² by 27.5 Å, with a dipole correction. Its k-mesh is 2×2 shifted for structures and 3×3 for energies, which are extrapolated from a Gaussian smearing of 0.2 eV. Each energy had a search for lower electronic states. rev-vdW-DF2's also tested for a magnet, and the other methods have spin only where it found one. In a bond or a structure the slab's atoms are marked (s) and the layer's (l), and z is from the slab's highest atom under the layer alone. Atoms count as bonded within 1.22 times the sum of their covalent radii plus 0.1 Å, and hollows of different stacking aren't told apart. Wavenumbers are with the slab held still, so by the reduced mass the stretch of a bond to one of its atoms is too low, by up to about half where that atom is much the lighter. The layer is held still too, so the stretch of a heavy atom's bond to one of its light atoms can be several times too low. The layer serves as the surface. Its atoms stay near their places in the lowest arrangement found in which all touch the slab, and none of the slab's moves by over about 1.8 Å. Each energy is taken against that layer alone. Whatever the equation names is added to the whole layer. Whether such a layer would form, or last at a process's temperature, isn't tested here. Each reactant and product is at its lowest found, in a cell of its own with the whole layer.", "the_layer_alone_in_rev-vdW-DF2": {"copies_by_their_bonds": {"Al to 1 Al and 1 Rh": 4, "Al to 1 Al and 2 Rh": 4, "Al to 2 Al and 1 Rh": 4, "Al to 2 Al": 2, "Al to 2 Al and 2 Rh": 2}, "contacts_of_bonding_length_between_copies": {"Al–Al": 48}}, "search": "The learned potential PET-MAD began 32 scans, and refined the lowest. DFT tried 2 of its lowest paths, and a lower one may exist. Moves between sites are taken to be faster than the step.", "known_errors": ["Against 15 barriers of small molecules on Ru, Rh, Ir and NiAl, derived from measurements (three are those of functionals that match molecular beams, one of them RPBE), the mean absolute error was 0.41 eV (46% of the mean size) in rev-vdW-DF2, 0.50 (55%) in r²SCAN+rVV10, 0.35 (39%) in optB88-vdW and 0.16 (18%) in RPBE. On average rev-vdW-DF2 put the 7 from the gas 0.56 eV (77%) too low, the 5 splittings on the surface 0.29 eV (31%) too low and the 3 recombinations 0.28 eV (22%) too high. In rev-vdW-DF2, 29 differences between them of over 0.2 eV (0.87 on average) were 58% off, and 86% had the right sign. So rev-vdW-DF2 missed our pass mark (0.2 eV and 25%, with differences under 50% off and 85% right in sign). RPBE met it. Trends between faces are barely tested. No measured case had a halogen, a precursor or a large ligand, or was on Mo or a silicide.", "In all 26 whole reactions that were checked against tabulated enthalpies (of metal halides, carbonyls and RuO₄), all four methods put the way from the gaseous precursor to the film too far uphill, by a mean 1.6 to 1.9 eV a molecule (47% to 57% of the mean size). Their spread doesn't show this error, and how it's shared among the steps is unknown.", "That check is of clean faces. Among spectators only two values were checked, water's binding among O on Ru and CO's barrier to burning among O on Rh (with 0.44 of a layer, against the measured 0.5), and the mean absolute error was 0.18 eV (20% of the mean size) in rev-vdW-DF2, 0.33 (37%) in r²SCAN+rVV10, 0.18 (21%) in optB88-vdW and 0.27 (30%) in RPBE. These are too few for a pass.", "A lower arrangement may exist. A fragment that is no step's reactant has seldom had such a start.", "Of 161 random states and tops on covered faces, a search twice as long from another seed found one lower by over 0.1 eV for 29 (18%), by 1.12 eV at most, and only a higher one for 25. It found one for 1 of the 2 that had none.", "In 14 random cases with no spin in the narrower cells, VASP's r²SCAN+rVV10 gave the saddles' heights over their two ends within 0.008 eV of this program's on average (1.0% of their mean size), and 0.04 eV at worst."], "outcome": "The top is a saddle that was converged on DFT's forces, with a negative curvature along its mode. DFT relaxations from its two sides gave the structures before and after it. Those could stop at 0.05 eV/Å, so either may be a shelf and no true minimum. It's the highest point of a path of several stages, not all of which DFT followed. The saddle's mode hardly changes the reacting Rh–C distance, so it's mainly another motion, such as a turn, a slide or an approach to the slab.", "top_above_the_reactants_eV": {"covered": {"rev-vdW-DF2": 0.26, "r²SCAN+rVV10": 0.1, "optB88-vdW": 0.31, "RPBE": 0.11, "range": "0.21 eV, 108% of their mean size (0.21 eV without RPBE)"}, "clean": {"rev-vdW-DF2": 0.53, "r²SCAN+rVV10": 0.51, "optB88-vdW": 0.51, "RPBE": 0.77}}, "top_above_the_free_molecule_eV": {"covered": {"rev-vdW-DF2": -1.77, "r²SCAN+rVV10": -1.81, "optB88-vdW": -1.96, "RPBE": -0.36, "range": "1.60 eV, 108% of their mean size (0.19 eV without RPBE)", "signs": "agree"}, "clean": {"rev-vdW-DF2": -2.42, "r²SCAN+rVV10": -2.82, "optB88-vdW": -2.38, "RPBE": -0.69}}, "rise_of_the_top_from_the_clean_face_eV": {"rev-vdW-DF2": 0.66, "r²SCAN+rVV10": 1.01, "optB88-vdW": 0.42, "RPBE": 0.33, "range": "0.68 eV, 112% of their mean size (0.59 eV without RPBE)", "signs": "agree"}, "rates": {"about": "By transition-state theory, at kT/h over the highest in free energy of the top and the two sides, with no tunnelling, diffusion or count of equivalent paths. Where two fragments meet, a constant is per site, and is to be multiplied by both coverages. The adsorbate's atoms vibrate harmonically on a rigid slab, with imaginary modes and those under 50 cm⁻¹ raised to that, which understates the entropy of what is loosely bound. They leave out the layer's own vibrations and the entropy of its arrangements. The products apart have no energy here, so no rise to them is counted.", "°C": [200, 300, 400], "forward": {"rev-vdW-DF2_zero_point_change_to_the_top_eV": -0.03, "rev-vdW-DF2_prefactor_over_the_top_at_300_°C_per_s": "2.9e+13", "log10_rate_constant_per_s": {"rev-vdW-DF2": [11.0, 11.5, 11.8], "r²SCAN+rVV10": [12.7, 12.9, 13.0], "optB88-vdW": [10.5, 11.0, 11.4], "RPBE": [12.5, 12.7, 12.9], "range": [2.2, 1.9, 1.6], "range_without_RPBE": [2.2, 1.9, 1.6]}}, "from_the_gas": {"about": "Of an ideal gas that is trapped at every collision, and then either leaves or takes this step, on 15 sites a nm².", "collisions_per_site_and_s_at_10_Pa": [5700.0, 5200.0, 4800.0], "log10_chance_per_collision": {"rev-vdW-DF2": [0.0, 0.0, 0.0], "r²SCAN+rVV10": [0.0, 0.0, 0.0], "optB88-vdW": [0.0, 0.0, 0.0], "RPBE": [-1.6, -2.2, -2.6], "range": [1.6, 2.2, 2.6], "range_without_RPBE": [0.0, 0.0, 0.0]}}}, "in_rev-vdW-DF2": {"apart": {"Rh(CH2CHCH2)(CO)2*": "Rh to 4 Al; C to 1 Al; C to 3 Al; O to 1 Al"}, "along_the_path": {"before": {"eV_against_the_top_on_the_structures_mesh": -0.03, "parting_Rh1–C2_Å": 2.32, "bonded": "Rh to 4 Al; C to 1 Al; C to 2 Al; O to 1 Al"}, "top": {"eV_against_the_top_on_the_structures_mesh": 0.0, "parting_Rh1–C2_Å": 2.49, "bonded": "Rh to 4 Al; C to 1 Al; C to 2 Al; O to 1 Al"}, "after": {"eV_against_the_top_on_the_structures_mesh": -0.66, "parting_Rh1–C2_Å": 3.42, "bonded": "Rh to 4 Al; C to 1 Al (×2); O to 1 Al"}}, "at_the_top": {"bonds_to_the_slab_Å": {"Rh1–Al(l)": [2.52, 2.57, 2.67, 2.67], "C7–Al(l)": [2.09], "C10–Al(l)": [2.3, 2.37], "O11–Al(l)": [1.93]}, "own_bonds_Å": {"Rh1–C2": 2.49, "C2–C5": 1.38, "C5–C7": 1.45, "Rh1–C10": 1.93, "C10–O11": 1.25, "Rh1–C12": 1.9, "C12–O13": 1.16}, "bader_charge_e": "not given, as its basins were doubtful", "work_function_eV": {"the_layer_alone": 4.21, "with_it": 4.17}, "wavenumbers_cm-1": "127i 47 54 80 87 104 120 124 136 165 193 263 307 336 353 405 431 437 470 508 657 712 847 925 948 974 1003 1188 1253 1362 1413 1421 1510 1968 2939 2964 3011 3047 3131", "structure_Å": "Rh1 0.00 0.00 4.05; C2 -0.04 1.78 5.79; H3 -0.67 1.25 6.50; H4 1.04 1.69 5.95; C5 -0.53 2.91 5.18; H6 0.22 3.58 4.72; C7 -1.91 3.34 5.05; H8 -2.61 2.75 5.66; H9 -2.02 4.42 5.24; C10 1.55 -1.11 4.31; O11 2.10 -2.08 4.87; C12 -1.33 -0.79 5.16; O13 -2.17 -1.25 5.80; Al(l) -0.81 -1.71 2.39; Al(l) 1.64 -0.68 2.05; Al(l) -1.73 0.84 2.35; Al(l) 0.75 1.93 2.37; Al(l) -2.57 3.25 3.07; Al(l) 2.72 -2.86 3.22"}}, "notes": ["Rh(CH2CHCH2)(CO)2* is bound differently on the clean face (Rh to 1 Al and 2 Rh; C to 1 Rh (×2)), so the two faces' values are of unlike states."], "doubts": ["Some of these results are doubtful; see the notes after them."], "notes_on_the_results": {"doubts": ["Rh(CH2CHCH2)(CO)2* moves distant atoms of the slab or the layer by up to 0.9 Å, so its energy may include a change of the face itself.", "The top moves an atom of the slab or the layer by 1.26 Å, so it doesn't simply lie on the face as that was cut."]}, "run_times": ["a search for a fragment's layers with the learned potential PET-MAD (84 atoms): 952 s on 16 vCPUs (AMD EPYC).", "anneals by molecular dynamics, and relaxations with a learned potential, and not DFT (80 atoms): 127 s on one shared H100.", "relaxations with a learned potential, and not DFT (80 atoms): 1 s on one shared H100.", "rev-vdW-DF2 relaxation of a slab in our DFT code, 3 runs (80 atoms): 39 to 131 s each on 16 vCPUs (AMD EPYC, Intel Xeon).", "rev-vdW-DF2 single point on a slab in our DFT code, with a search for lower electronic states, 4 runs (80 to 93 atoms): 32 to 377 s each on 16 vCPUs (AMD EPYC, Intel Xeon).", "a search for a fragment's poses with the learned potential PET-MAD (93 atoms): 1,551 s on 16 vCPUs (AMD EPYC).", "a search for a step's saddles with the learned potential PET-MAD (93 atoms): 2,919 s on 16 vCPUs (Intel Xeon).", "rev-vdW-DF2 search for a saddle and its ends in our DFT code, with the learned potential PET-MAD choosing the steps (93 atoms): 1,533 s on 16 vCPUs (Intel Xeon).", "r²SCAN+rVV10 single point on a slab in our DFT code, with a search for lower electronic states, 2 runs (80 to 93 atoms): 133 to 458 s each on 16 vCPUs (AMD EPYC, Intel Xeon).", "optB88-vdW single point on a slab in our DFT code, with a search for lower electronic states, 2 runs (80 to 93 atoms): 44 to 55 s each on 16 vCPUs (AMD EPYC, Intel Xeon).", "RPBE single point on a slab in our DFT code, with a search for lower electronic states, 2 runs (80 to 93 atoms): 47 to 55 s each on 16 vCPUs (Intel Xeon).", "rev-vdW-DF2 force constants of an adsorbate by finite differences in our DFT code, 3 runs (93 atoms): 349 to 647 s each on 16 vCPUs (AMD EPYC, Intel Xeon)."]}